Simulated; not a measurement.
{"formula": "YNi", "space_group": "Pnma", "property": "relaxed structure and ground state", "method": {"name": "PBE", "program": "VASP 6.6.1", "in_general": "The crystal is relaxed with density functional theory in VASP, a plane-wave PAW code, using PBE, a GGA functional, with spin. DFT starts from a learned potential's guess (PET-MAD or PET-OMat) where that lies near the starting structure, and from the starting structure too where the guess goes far. A few collinear magnetic orders are tried wherever a moment survives, and the relaxation keeps the starting symmetry unless such an order lowers it. All this is at 0 K, for perfectly ordered crystals, without zero-point energy, spin–orbit coupling, a Hubbard U or long-range dispersion forces. VASP gives the energies, forces and stresses, and our own optimiser moves the atoms and the cell, with the stress corrected for the finite cutoff."}, "values": {"volume_Å3_per_atom": 20.37, "density_g_per_cm3": 6.02, "formation_energy_eV_per_atom": -0.448, "band_gap_eV": 0.0, "magnetic_order": "none"}, "structure": {"cell": {"a": 7.177, "b": 4.135, "c": 5.491}, "sites": [["Y", "4c", 0.1805, 0.25, 0.1315], ["Ni", "4c", 0.0361, 0.25, 0.6219]], "relaxed_in": "PBE", "starting_structure": "a measured one from the Crystallography Open Database", "before_relaxation": {"space_group": "Pnma", "cell": {"a": 7.156, "b": 4.124, "c": 5.515}, "sites": [["Y", "4c", 0.1798, 0.25, 0.1325], ["Ni", "4c", 0.0357, 0.25, 0.6233]]}}, "measured": ["Measured at an unlisted temperature: a = 7.156 Å, b = 4.124 Å and c = 5.515 Å (Klepp and Parthé, Acta Crystallographica B 36, 3093, 1980; COD 2106095). The relaxed volume is 0.1% larger. In the measured cell, the relaxed fractional coordinates put every atom within 0.01 Å of its measured place."], "notes_on_the_results": {"notes": ["Relaxed YNi: space group Pnma, 8 atoms in the primitive cell, 20.37 Å³ per atom, 6.02 g/cm³", "Neighbours: Y has 7 Ni at 2.88 to 2.98 Å and 6 Y (4 at 3.58 and 2 at 3.62 Å). Ni has 2 Ni at 2.52 Å (110° apart) and 7 Y at 2.88 to 2.98 Å.", "Formation energy: −0.448 eV per atom, from hcp Y (space group P6_3/mmc) and ferromagnetic fcc Ni (space group Fm-3m).", "Magnetism: no moments. No lower state came from starting with parallel spins.", "Band gap (PBE): none, so it is a metal. The density of states at the Fermi level, averaged over about 0.1 eV, is 0.79 per eV per atom."]}, "run_times": {"this_calculation": ["VASP, PBE single point, 4 runs (8 atoms): from 45 s (36 k-points, spin-polarised, light settings) to 1.8 min (280 k-points) on 16 vCPUs (AMD EPYC), summing to 5.2 min.", "The learned potential PET-OMat, finite-difference Hessian to precondition DFT's relaxation (8 atoms): 14 s on 4 vCPUs (AMD EPYC).", "VASP, PBE relaxation (8 atoms, 120 k-points, 11 steps): 7.9 min on 16 vCPUs (AMD EPYC).", "VASP, PBE single point with band energies (8 atoms, 280 k-points, bands at 150 k-points): 6.9 min on 16 vCPUs (AMD EPYC).", "Together these used 5.3 vCPU-hours."]}}